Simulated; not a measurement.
{"formula": "C7H7NO4S", "space_group": "P2_1/c", "property": "refractive index and optical absorption", "method": {"name": "r²SCAN+rVV10 by independent particles, moved to HSE06's gap, without excitons, local fields, phonons or spin–orbit coupling", "program": "dft", "known_error": "In our tests on three crystals of molecules or rare-gas atoms the refractive index was 6 to 9% too high, partly because their relaxed cells are denser than the measured ones."}, "notes": ["Local fields, which are strong in a molecule or a molecular ion, would lower the index most along its bonds, and can halve the birefringence, though they hardly changed a carbonate's.", "The onsets rest on HSE06's gap, which is too narrow in such crystals, and leave out excitons, which lower a real edge and so take back much of that error, or reverse it. In our two tests, that gap lay 0.3 and 0.4 eV above the measured edge of absorption.", "Coordinates of k are in the reciprocal axes of the conventional cell.", "The remaining notes are on the crystal's structure and ground state.", "In a crystal of molecules, the gap in r²SCAN+rVV10 was typically 35 to 45% narrower than by G₀W₀ in our tests."], "values": {"refractive_index_at_long_wavelengths": 1.79, "electronic_permittivity": 3.21, "refractive_index_at_589_nm": 1.85, "refractive_index_at_589_nm_by_polarisation": {"along b": 1.67, "at 40° from c": 1.9, "at 39° from a": 1.95}, "birefringence_at_long_wavelengths": 0.256, "birefringence_at_589_nm": 0.278, "abbe_number": 19, "onset_of_direct_absorption_at_1_per_μm_eV": 3.87, "onset_above_band_gap_eV": 0.0, "onset_of_direct_absorption_at_10_per_μm_eV": 3.96, "direct_absorption_at_589_nm_per_μm": 0, "efficiency_of_an_ideal_solar_cell_0.5_μm_thick_by_direct_absorption_percent": 0.1}, "structure": {"cell": {"a": 6.177, "b": 7.755, "c": 16.218, "beta": 90.74}, "sites": [["C", "4e", 0.0855, 0.1993, 0.3914], ["C", "4e", 0.0944, 0.7456, 0.4527], ["C", "4e", 0.1134, 0.1919, 0.0286], ["C", "4e", 0.1234, 0.6449, 0.0904], ["C", "4e", 0.2065, 0.2179, 0.952], ["C", "4e", 0.2145, 0.6708, 0.0134], ["C", "4e", 0.3535, 0.7106, 0.2352], ["H", "4e", 0.1518, 0.1773, 0.3307], ["H", "4e", 0.1597, 0.7233, 0.3923], ["H", "4e", 0.2069, 0.7257, 0.7563], ["H", "4e", 0.3679, 0.1706, 0.9406], ["H", "4e", 0.3758, 0.6251, 0.0002], ["H", "4e", 0.4544, 0.6984, 0.7019], ["H", "4e", 0.4436, 0.6525, 0.2865], ["O", "4e", 0.1417, 0.0779, 0.7118], ["O", "4e", 0.1448, 0.0557, 0.1547], ["O", "4e", 0.4327, 0.078, 0.0807], ["O", "4e", 0.4732, 0.0266, 0.6301], ["N", "4e", 0.2388, 0.1022, 0.0927], ["S", "4e", 0.2802, 0.5407, 0.1684]], "relaxed_in": "r²SCAN+rVV10", "starting_structure": "a measured one from the Crystallography Open Database"}, "ground_state": {"method": "r²SCAN+rVV10", "program": "dft", "energy_above_hull_meV_per_atom": 403, "magnetic_order": "none"}, "notes_on_the_results": {"notes": ["Every transition is moved up by 0.83 eV, which makes the least direct gap 3.87 eV, as in HSE06. That is also its band gap.", "The transition across r²SCAN+rVV10's least direct gap, at the zone-boundary point k = (0.5, 0, 0), is weak: its Kane energy 2|p|²/m is 0.42 eV, as a mean over polarisations. That is summed over the 2 transitions within about 0.03 eV of the lowest. The first transition at that point whose mean Kane energy is 1 eV or more lies 0.68 eV higher. But absorption is strong just above that gap, so the transition across the least direct gap doesn't describe the edge.", "The polarisations' onsets lie close together: their spread, from where one reaches 1 per μm to where all do, is 0.07 eV.", "Up to 11 eV, the mean ε₂, smoothed by 0.1 eV, has peaks of 2.8 at 4.4 eV, 2.3 at 5.5 eV and 4.2 at 6.4 eV.", "The remaining notes are on the crystal's structure and ground state.", "Its volume ends 8% smaller than in the measured structure from which it began. The calculation leaves out thermal and zero-point expansion."]}, "run_times": {"this_property": ["HSE06 single point with band energies (80 atoms, 8 k-points, bands at 5 k-points): 30 s on 32 vCPUs (Intel Xeon).", "r²SCAN+rVV10 single point with independent-particle optics (80 atoms, 24 k-points, 12-point k-mesh for the optics, 330 bands, k·p interpolation between the k-points): 58 s on 16 vCPUs (Intel Xeon).", "r²SCAN+rVV10 single point with independent-particle optics (80 atoms, 24 k-points, 1 k-point for the optics, 111 empty bands): 55 s on 16 vCPUs (Intel Xeon).", "Together these used 46 vCPU-minutes."]}}